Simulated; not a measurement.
{"material": "amorphous SiO₂/largely crystalline HfO₂ with an oxide layer of 75% Ga and 25% Y", "family": "dipole layers between amorphous silica and largely crystalline hafnia", "design": {"dopant": "Ga", "codopant": "Y", "share": 25}, "added_cations_1e14_per_cm2": {"Ga": 5.44, "Y": 1.81}, "method": "Learned potentials made this structure. NEP89 quenched the two films, and PET-MAD relaxed them, and then, with every mass set to 25 u, melted the middle of the stack at 5000 K, held it at 3200 K for 4.5 ps, cooled it to 1400 K in 9 ps and then to 100 K, and relaxed it. r²SCAN at 500 eV (PAW, Γ point, dipole correction) then relaxed it for up to 12 steps, towards 0.12 eV/Å. Atoms tagged 0 stayed where the potentials put them, and those tagged 2 moved as one body. The undoped stacks' and crystalline oxides' values were calculated beforehand in the DFT code, with the same PAW files. A threshold shift is the vacuum step of a blank, which is the same stack with a layer of HfO₂, less this stack's.", "check_against_measurements": "This method missed its check: for six elements, differences between mean shifts were 0.32 V off, where 0.25 was allowed and predicting no change gives 0.44. That supports a large change's direction, and not its size. The other quantities are unchecked. No measured shift was compared for Ga. Measured with Y alone, in other stacks: −0.14 V for 0.1 nm of its oxide, and −0.22 V for 0.7 nm (Zheng et al., IEEE Transactions on Electron Devices, 2022).", "limits": "There is no silicon channel, gate metal or fixed charge, and the layer was put at the interface by hand. The potentials have no explicit long-range electrostatics. PET-MAD's energies favour large dipoles more than r²SCAN's do, so it probably exaggerates differences between layers. The slab's free faces can set its gap. The melt's height is fixed by an assumed volume for each oxide, which the added thickness mostly repeats.", "note": "This is one small glass. Its step scatters from glass to glass by 0.6 to 1.2 V, depending on the layer, so only the mean of many is a prediction. A state's shares are as the DFT code divides it among the atoms, and another division would give other shares.", "zero_of_the_shifts": "The blank only adds HfO₂ to HfO₂, which should shift nothing, yet its vacuum step lies 0.26 ± 0.05 V from that of the stack with no layer, for an unknown cause. So the zero of these shifts is unsure by about that much, and those from the blank were mostly more negative than the measured ones. This layer's mean shift is negative from the blank and positive from the stack with no layer, so the calculation doesn't show which way it moves a threshold.", "threshold_shift_of_all_cells_V": {"mean": -0.03, "standard_error": 0.063, "cells": 128, "mean_from_the_stack_with_no_layer": 0.234}, "r2SCAN": {"vacuum_step_hafnia_less_silica_eV": -1.556, "slab_gap_eV": 4.276, "highest_filled_state_shares": {"Si": 0.0, "O": 0.95, "Hf": 0.05, "Ga": 0.0, "Y": 0.0}, "lowest_empty_state_shares": {"Si": 0.02, "O": 0.48, "Hf": 0.41, "Ga": 0.09, "Y": 0.01}, "threshold_shift_V": -0.06, "largest_force_left_eV_per_angstrom": 0.105, "dopants": {"Ga": {"effective_coordination_number": 3.81, "oxygen_bond_angstrom": 1.832, "share_of_its_oxygens_on_Si": 0.55, "share_of_its_oxygens_on_Hf": 0.55}, "Y": {"effective_coordination_number": 5.7, "oxygen_bond_angstrom": 2.247, "share_of_its_oxygens_on_Si": 0.0, "share_of_its_oxygens_on_Hf": 1.0}}, "Si_O_Si_bridges": 41, "oxygens_on_one_Si": 14, "O_O_bonds": 0}, "structure_from_the_learned_potentials": {"cell_angstrom": [10.5, 10.5, 29.0], "elements": "Si O Si O O O O O O Si O O O O Si Si O Si O Si O O O O Si O Si Si O O Si O O Si Si Si O O O Si O Si O O O Si Si Si Si O O O O O O O O O O O Si Si O O Si O O Si O O O O Hf O O O O O O O O O O O Hf Hf Hf O Hf O O O O O Hf Hf O O Hf O Hf O O O Hf O O O O Hf Hf O O Hf O O O O Hf Hf O O Hf Hf O O Hf O O Hf O O O Hf Hf O O O Hf O Hf O Hf O O Ga O O Ga O Y O O O O Ga Ga Ga Y O O O Ga O", "tags": "11101010110010101110000110000110000010011010110111100110111000100001110011112122211211121222111221212222121122212221211121121112211112211221222211111111111111111111", "positions_angstrom": [[4.872, 10.494, 12.976], [10.288, 1.205, 10.44], [2.723, 8.896, 11.809], [9.895, 1.526, 6.358], [5.72, 6.161, 11.968], [2.95, 8.216, 5.636], [4.016, 9.088, 12.804], [3.954, 6.67, 9.061], [6.409, 6.587, 14.483], [0.588, 2.951, 14.289], [7.539, 0.433, 5.589], [5.524, 9.154, 5.561], [1.99, 7.426, 11.789], [8.316, 4.594, 8.001], [7.727, 9.628, 11.778], [4.426, 3.384, 8.884], [4.056, 5.548, 14.143], [7.201, 4.651, 9.145], [2.132, 2.282, 10.642], [0.412, 2.685, 6.901], [1.203, 8.597, 7.547], [1.874, 0.763, 8.525], [1.94, 2.366, 6.484], [7.188, 6.137, 9.816], [10.016, 5.458, 13.021], [10.326, 4.081, 6.336], [7.068, 9.426, 6.031], [8.041, 10.284, 8.631], [0.317, 2.795, 8.53], [5.633, 8.217, 10.156], [3.519, 2.366, 11.497], [9.375, 7.399, 7.581], [2.1, 6.208, 7.13], [9.219, 7.242, 5.964], [4.06, 9.236, 6.29], [2.875, 1.327, 7.335], [0.469, 4.144, 13.169], [3.12, 4.274, 8.555], [8.546, 5.795, 5.639], [6.538, 7.114, 10.921], [6.445, 10.197, 12.598], [1.636, 7.568, 6.357], [0.388, 1.527, 13.434], [5.764, 4.244, 8.53], [7.602, 3.6, 10.299], [5.532, 5.649, 13.519], [8.265, 1.59, 6.466], [4.254, 8.248, 9.308], [0.84, 6.93, 10.746], [4.57, 3.088, 10.469], [7.736, 10.198, 10.23], [0.289, 7.352, 5.431], [3.415, 0.221, 6.292], [10.231, 6.137, 11.592], [3.195, 9.044, 10.243], [9.588, 9.929, 8.295], [8.479, 4.927, 13.085], [4.218, 0.936, 11.828], [8.192, 2.371, 12.809], [7.849, 1.303, 8.045], [10.303, 8.498, 8.345], [2.657, 5.803, 8.605], [1.471, 5.913, 9.676], [7.112, 9.356, 7.663], [8.732, 4.411, 6.458], [4.313, 8.902, 7.842], [8.168, 8.371, 5.43], [1.03, 1.746, 9.572], [1.564, 9.91, 12.257], [0.074, 8.09, 9.898], [4.19, 2.051, 7.981], [7.878, 3.098, 5.965], [5.978, 7.558, 16.173], [8.088, 8.547, 19.779], [0.8, 6.02, 19.858], [4.462, 3.461, 16.08], [0.695, 4.236, 23.569], [4.201, 0.504, 19.878], [4.196, 4.236, 23.57], [0.696, 9.485, 23.57], [9.448, 1.827, 21.56], [2.374, 8.157, 17.831], [10.141, 6.489, 14.254], [7.696, 9.484, 23.569], [9.351, 10.245, 19.55], [7.978, 3.426, 14.689], [6.318, 7.557, 19.412], [4.197, 9.485, 23.57], [2.712, 6.973, 19.401], [5.947, 9.802, 21.75], [5.945, 1.829, 21.56], [9.447, 9.802, 21.749], [7.612, 5.888, 19.878], [3.931, 2.86, 19.089], [4.288, 4.488, 18.05], [2.445, 8.334, 23.14], [4.193, 7.044, 23.507], [9.112, 10.153, 12.555], [9.447, 3.085, 23.142], [9.576, 4.979, 18.277], [4.197, 5.67, 22.04], [7.698, 4.235, 23.57], [7.699, 7.043, 23.51], [4.198, 1.795, 23.517], [9.487, 7.051, 19.216], [2.446, 4.554, 21.751], [4.781, 0.689, 14.442], [4.377, 8.17, 19.542], [9.447, 4.549, 21.747], [5.947, 3.084, 23.143], [9.447, 8.334, 23.141], [7.772, 8.575, 15.567], [0.696, 7.043, 23.514], [4.198, 0.423, 22.044], [2.441, 7.08, 21.556], [1.126, 2.966, 18.774], [0.697, 1.794, 23.516], [7.11, 1.921, 15.634], [8.988, 6.976, 15.777], [0.806, 9.284, 17.222], [2.448, 1.832, 21.562], [4.173, 5.606, 19.85], [7.621, 4.945, 17.981], [2.446, 3.086, 23.144], [1.88, 3.172, 15.192], [6.322, 3.516, 18.487], [2.275, 1.567, 19.351], [5.948, 4.552, 21.752], [5.947, 7.078, 21.558], [5.75, 1.758, 19.386], [5.638, 6.062, 17.654], [6.17, 4.08, 13.463], [7.542, 0.742, 19.724], [7.698, 0.42, 22.042], [0.696, 5.672, 22.04], [7.917, 6.968, 17.689], [8.017, 5.025, 15.973], [7.696, 1.793, 23.512], [0.698, 0.422, 22.043], [2.156, 0.31, 17.754], [7.699, 5.669, 22.04], [9.45, 7.077, 21.558], [5.946, 8.335, 23.14], [2.448, 9.806, 21.753], [5.501, 0.948, 17.454], [9.567, 1.449, 12.035], [10.325, 7.408, 17.126], [6.271, 8.914, 17.856], [3.394, 3.892, 14.494], [0.466, 9.492, 15.27], [4.082, 9.613, 17.865], [2.485, 5.386, 17.891], [4.491, 8.64, 15.945], [0.148, 8.681, 19.259], [7.657, 8.003, 11.714], [7.35, 3.84, 12.002], [0.862, 4.659, 18.489], [0.433, 10.11, 13.614], [7.51, 10.424, 16.698], [3.343, 3.161, 12.845], [9.478, 10.406, 17.578], [0.62, 0.575, 20.012], [5.239, 1.819, 15.793], [9.78, 2.995, 15.241]]}, "structure_after_r2SCAN": {"cell_angstrom": [10.5, 10.5, 29.0], "elements": "Si O Si O O O O O O Si O O O O Si Si O Si O Si O O O O Si O Si Si O O Si O O Si Si Si O O O Si O Si O O O Si Si Si Si O O O O O O O O O O O Si Si O O Si O O Si O O O O Hf O O O O O O O O O O O Hf Hf Hf O Hf O O O O O Hf Hf O O Hf O Hf O O O Hf O O O O Hf Hf O O Hf O O O O Hf Hf O O Hf Hf O O Hf O O Hf O O O Hf Hf O O O Hf O Hf O Hf O O Ga O O Ga O Y O O O O Ga Ga Ga Y O O O Ga O", "tags": "11101010110010101110000110000110000010011010110111100110111000100001110011112122211211121222111221212222121122212221211121121112211112211221222211111111111111111111", "positions_angstrom": [[4.78, 10.364, 12.853], [10.256, 1.138, 10.382], [2.621, 8.807, 11.756], [9.895, 1.526, 6.358], [5.56, 6.096, 11.852], [2.95, 8.216, 5.636], [3.966, 8.948, 12.678], [3.954, 6.67, 9.061], [6.323, 6.386, 14.34], [0.36, 2.875, 14.177], [7.539, 0.433, 5.589], [5.524, 9.154, 5.561], [1.851, 7.364, 11.8], [8.316, 4.594, 8.001], [7.644, 9.536, 11.726], [4.426, 3.384, 8.884], [3.951, 5.508, 14.061], [7.206, 4.62, 9.126], [2.088, 2.276, 10.615], [0.412, 2.685, 6.901], [1.203, 8.597, 7.547], [1.874, 0.763, 8.525], [1.94, 2.366, 6.484], [7.168, 6.091, 9.812], [9.751, 5.339, 12.889], [10.326, 4.081, 6.336], [7.068, 9.426, 6.031], [8.041, 10.284, 8.631], [0.317, 2.795, 8.53], [5.602, 8.216, 10.14], [3.473, 2.289, 11.45], [9.375, 7.399, 7.581], [2.1, 6.208, 7.13], [9.219, 7.242, 5.964], [4.06, 9.236, 6.29], [2.875, 1.327, 7.335], [0.254, 4.06, 13.051], [3.12, 4.274, 8.555], [8.546, 5.795, 5.639], [6.459, 7.057, 10.879], [6.36, 10.107, 12.527], [1.636, 7.568, 6.357], [0.235, 1.449, 13.331], [5.764, 4.244, 8.53], [7.612, 3.494, 10.198], [5.408, 5.489, 13.359], [8.265, 1.59, 6.466], [4.222, 8.244, 9.295], [0.738, 6.859, 10.72], [4.556, 3.061, 10.477], [7.691, 10.162, 10.209], [0.289, 7.352, 5.431], [3.415, 0.221, 6.292], [10.091, 6.049, 11.493], [3.089, 8.964, 10.192], [9.588, 9.929, 8.295], [8.255, 4.712, 12.892], [4.162, 0.843, 11.716], [7.958, 2.133, 12.662], [7.849, 1.303, 8.045], [10.303, 8.498, 8.345], [2.657, 5.803, 8.605], [1.453, 5.892, 9.661], [7.112, 9.356, 7.663], [8.732, 4.411, 6.458], [4.313, 8.902, 7.842], [8.168, 8.371, 5.43], [0.999, 1.721, 9.55], [1.543, 9.892, 12.222], [0.033, 8.069, 9.894], [4.19, 2.051, 7.981], [7.878, 3.098, 5.965], [5.347, 7.328, 15.924], [7.442, 8.288, 19.464], [0.17, 5.768, 19.595], [4.137, 3.359, 15.924], [0.046, 3.983, 23.303], [3.562, 0.245, 19.612], [3.547, 3.984, 23.303], [0.047, 9.233, 23.304], [8.799, 1.574, 21.294], [1.749, 7.906, 17.573], [9.73, 6.355, 14.134], [7.047, 9.232, 23.303], [8.726, 9.98, 19.302], [7.719, 3.156, 14.533], [5.66, 7.281, 19.145], [3.548, 9.232, 23.303], [2.064, 6.743, 19.141], [5.298, 9.549, 21.484], [5.296, 1.576, 21.294], [8.798, 9.549, 21.483], [6.961, 5.639, 19.611], [3.295, 2.604, 18.853], [3.682, 4.256, 17.876], [1.796, 8.082, 22.874], [3.544, 6.792, 23.241], [9.039, 10.048, 12.458], [8.798, 2.832, 22.876], [8.945, 4.723, 18.087], [3.548, 5.417, 21.773], [7.05, 3.983, 23.304], [7.05, 6.79, 23.244], [3.549, 1.542, 23.25], [8.85, 6.807, 18.922], [1.797, 4.301, 21.485], [4.643, 0.483, 14.34], [3.734, 7.927, 19.267], [8.798, 4.296, 21.481], [5.298, 2.832, 22.877], [8.798, 8.081, 22.874], [7.173, 8.428, 15.373], [0.048, 6.79, 23.247], [3.549, 0.17, 21.778], [1.792, 6.828, 21.29], [0.526, 2.712, 18.443], [0.048, 1.542, 23.249], [6.762, 1.806, 15.599], [8.303, 6.74, 15.465], [0.189, 9.023, 16.98], [1.799, 1.58, 21.295], [3.558, 5.385, 19.616], [7.003, 4.676, 17.731], [1.798, 2.834, 22.878], [1.635, 3.173, 15.079], [5.691, 3.29, 18.336], [1.638, 1.308, 19.081], [5.299, 4.3, 21.485], [5.298, 6.825, 21.292], [5.113, 1.511, 19.153], [5.01, 5.832, 17.412], [5.941, 3.902, 13.272], [6.902, 0.471, 19.449], [7.049, 0.167, 21.776], [0.047, 5.419, 21.774], [7.274, 6.678, 17.39], [7.56, 4.71, 15.77], [7.048, 1.54, 23.246], [0.049, 0.169, 21.777], [1.547, 0.058, 17.505], [7.05, 5.416, 21.774], [8.801, 6.825, 21.292], [5.298, 8.082, 22.873], [1.799, 9.553, 21.486], [4.912, 0.726, 17.224], [9.438, 1.362, 11.92], [9.633, 7.208, 16.876], [5.607, 8.625, 17.561], [3.144, 3.893, 14.377], [0.1, 9.312, 15.048], [3.451, 9.369, 17.571], [1.88, 5.142, 17.658], [3.84, 8.36, 15.651], [-0.463, 8.419, 19.056], [7.578, 7.913, 11.702], [7.134, 3.605, 11.852], [0.236, 4.413, 18.224], [0.262, 10.005, 13.452], [6.905, 10.186, 16.522], [3.272, 3.017, 12.83], [8.89, 10.15, 17.339], [-0.017, 0.338, 19.749], [4.877, 1.721, 15.641], [9.536, 2.867, 15.103]]}, "run_times": ["melt and quench of 2 cells with the learned potential PET-MAD, 64 runs (164 atoms): 2,656 to 9,174 s each on 4 vCPUs (AMD EPYC, Intel Xeon).", "r²SCAN relaxation, 128 runs (164 atoms): 116 to 869 s each on 16 vCPUs (AMD EPYC, Intel Xeon).", "HSE06 single point, 4 runs (164 atoms): 796 to 1,583 s each on 16 vCPUs (Intel Xeon)."]}